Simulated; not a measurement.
{"formula": "Ba2Cu2In", "space_group": "C2/c", "property": "electric field gradients and quadrupole couplings", "method": {"name": "r²SCAN", "program": "dft", "known_error": "In our tests on 74 crystals, 83 quadrupole couplings of various elements lay typically 10% from the measured ones, and within 25% four times in five, though small ones can be far off."}, "notes": ["The gradients are for atoms at rest. Vzz is the tensor's principal value of largest size. A coupling is the size of eQVzz/h, for the isotope's tabulated quadrupole moment Q (Stone, IAEA, INDC(NDS)-0833, 2021).", "Spin–orbit coupling is left out, which can move the gradients at and beside In. In our tests it moved some heavy elements' by next to nothing, and Bi's in Bi₂Se₃ by over half."], "caution": "Some of these results are doubtful; see the notes after them.", "values": {"sites": {"Ba": {"Vzz_1e21_V_per_m2": 8.02, "asymmetry": 0.82, "isotope": "137Ba", "quadrupole_coupling_size_MHz": 45.7, "highest_NQR_line_MHz": 25.3}, "Cu": {"Vzz_1e21_V_per_m2": 6.75, "asymmetry": 0.27, "Vzz_axis": "at 89° to its shortest bond (to Cu)", "isotope": "63Cu", "quadrupole_coupling_size_MHz": 35.9, "highest_NQR_line_MHz": 18.2}, "In": {"Vzz_1e21_V_per_m2": 3.95, "asymmetry": 0.14, "isotope": "115In", "quadrupole_coupling_size_MHz": 73.8, "highest_NQR_line_MHz": 12.3}}}, "structure": {"cell": {"a": 10.688, "b": 6.264, "c": 8.723, "beta": 104.41}, "sites": [["Ba", "8f", 0.1463, 0.1503, 0.1439], ["Cu", "8f", 0.1467, 0.3556, 0.4959], ["In", "4e", 0, 0.6287, 0.25]], "relaxed_in": "r²SCAN", "starting_structure": "a calculated one from the Alexandria database"}, "ground_state": {"method": "r²SCAN", "program": "dft", "energy_above_hull_meV_per_atom": 91, "magnetic_order": "none"}, "notes_on_the_results": {"notes": ["By Löwdin's projections, Cu's d orbitals hold 9.78 electrons, and dxy + dx²−y² − (dxz + dyz)/2 − dz² is 0.00, with z along the axis of Vzz. These counts move charge from anions to cations, so they compare only between sites with like neighbours, and to about 0.03 electron. A positive imbalance makes Vzz more positive, but uneven p orbitals, which aren't counted, often outweigh it.", "At Ba and In, a coarser mesh of k-points may change the gradient by up to a quarter, or by 0.04 × 10²¹ V/m² where it is small.", "Where the asymmetry is near 1, Vzz's sign and axis say little."]}, "run_times": {"this_property": ["r²SCAN single point with electric field gradients, 2 runs (10 atoms): 24 s (672 k-points) and 67 s (1,521 k-points) on 16 vCPUs (Intel Xeon).", "r²SCAN single point (10 atoms, 320 k-points): 14 s on 16 vCPUs (Intel Xeon).", "Together these used 28 vCPU-minutes."]}}